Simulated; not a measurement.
{"property": "capture of carriers at a defect's level", "host": "Hf₀.₅Zr₀.₅O₂ in hafnia's polar orthorhombic form, with Hf and Zr in alternate (001) planes", "formula": "HfZrO4", "space_group": "Pc", "defect": "N on a site of O next to a vacancy of O", "symbol": "N_O–v_O", "level": "(+2/+1)", "lies_on": "site 2 of O's 4 kinds (2 Hf and 1 Zr at a mean 2.11 Å in the crystal) and site 3 of O's 4 kinds (2 Hf and 2 Zr at a mean 2.19 Å in the crystal)", "method": "Every value is calculated by DFT, and not measured, in our plane-wave PAW DFT code. Each is under its method's name: the screened hybrid HSE06; DD-r²SCAN, which is r²SCAN with a share of 1/ε∞ = 0.205 of unscreened exact exchange; the middle-range hybrid HISS; or plain r²SCAN, whose gap is too narrow. The cell has 144 sites, on r²SCAN's lattice, with one mean-value k-point and smooth cutoffs centred on 510 eV (HSE06 and HISS) and 540 eV (DD-r²SCAN and r²SCAN). Each charge's start came from a search of many sites, shapes and spins in r²SCAN and HSE06, on an earlier build. HSE06 relaxed those starts. To find two states that a downhill path joins, one charge's structure is then given the other charge and relaxed. Each method relaxed both states at those spins, and followed each along the line through the minima, with closed shells kept unpolarised. Lower electronic states were searched for at both minima's structures, and not at the other points. The points take a looser SCF tolerance than the default, which moved a test's energy by under 0.2 meV. Where the carrier leaves its orbital on the defect, the difference of the two curves is extended as a straight line. Levels have Kumagai and Oba's correction (Phys. Rev. B 89, 195205), and count from that method's own band edges. The ions beyond the cell are added, as a second vibration that a point charge displaces, to the relaxation energies, Huang–Rhys factors, light, barriers and cross-sections. Cross-sections follow Alkauskas, Yan and Van de Walle (Phys. Rev. B 90, 075202), on each method's anharmonic curves. All take HSE06's electron–phonon coupling with the bands within 26 meV of the edge, uncorrected for the cell's charge, and a point charge's Sommerfeld factor at HSE06's harmonic mean mass. That analysis is by our own code. There is no spin–orbit coupling, dispersion term, vibrational entropy or narrowing of the gap by vibrations.", "lab_check": {"result": "This kind missed most of the marks that were set before it was compared with measurements. Only its levels passed. The figures are HSE06's, mostly for Si, Ge and GaN, and no gate oxide or silicon nitride was checked.", "levels": "Passed in HSE06 and DD-r²SCAN, and missed in the other two. 55 of 57 were found, and missed by 0.13 eV on average (10% of the gap), and by up to 0.67. DD-r²SCAN's missed by 0.13, HISS's by 0.18 and r²SCAN's by 0.28. Differences within a host missed by 0.14 eV, which is 90% of their mean size, though those over 0.2 eV had the right sign in 93% of pairs. The only three in oxides (Ga₂O₃ and ZnO) were all about 0.4 eV too shallow (34 to 71% of their depth). HSE06's gaps of GaN and AlN are 8% too narrow, and the other hybrids' 5 to 16% too wide. Oxides' gaps may be further off.", "relaxation_energies": "Missed. 20 were too large by 0.17 eV on average (53% of the measured mean), as an offset and not a factor, and the other hybrids' were larger still. In GaN about 0.07 eV of that comes from how the measured ones are defined. Changes within a host were good to 28%, and those over 0.1 eV had the right sign in 96% of pairs. Ten phonon energies were 37% too low, largely as they leave out the ions beyond the cell.", "light": "Missed. All 16 energies were too low, by 0.45 eV on average (17%; DD-r²SCAN's missed by 12% and HISS's by 11%) and by up to 1.3 in ZnO, though changes over 0.2 eV within a host all had the right sign. Ten widths in GaN were within 11% on average, but their order was unreliable.", "cross_sections": "Missed badly. 30 of 44 got a value. The 16 that release under three times their relaxation energy were off by a median factor of 10, and by up to 10⁵. The other 14 were off by a median factor of about 6,000, and by up to 10¹⁰ or more, nearly all too low, as were all 7 at attractive centres.", "barriers": "Missed. The cross-sections' own had a value for only 11, which missed by 0.02 eV on average, or as much as their size. Of the 16 classical barriers on the curves, 8 were under 0.1 eV, and the rest were 0.12 to 2.3 eV. So a high barrier or a small cross-section here doesn't show that the real capture is slow."}, "known_error": "A random sample, of 69 levels of 25 defects, was repeated in HSE06 in a cell about twice as large, at one k-point. In gaps over 2 eV the levels moved by 0.3% of the gap on average, the relaxation energies by 1.5% of their mean and the barriers by 5% of theirs. In narrower gaps those were 1.3%, 7% and 27%, the last mostly in a few cases. Cross-sections typically moved under twofold, but at worst by over 10⁵ (in Ge). By the later, fuller set of those repeats, about one in nine distances between the minima, and one in seven Huang–Rhys factors, moved by 10% or more. Searching 26 crossings in all coordinates changed their barriers by about 20% of their mean, and lowered 5 by over 0.1 eV. In a small cell, VASP's HSE06 repeated 172 sums of the two relaxation energies to 0.3% of their mean in the wider gaps, and to 0.5% in the narrower. In one more it ended in another electronic state, and was 55% higher. A barrier that rests on an extended curve is rough. Searching 61 defects again, with three times the random moves, found a lower state at 7 of their 183 stable charges (4%).", "definitions": "Q is the mass-weighted distance along the straight line from the higher charge's minimum (x = 0) to the lower's (x = 1). A charge's relaxation energy is its energy at the other's structure above its own minimum. Its phonon energy is from the cell's curvature along Q about that minimum, and its Huang–Rhys factor counts the phonons in its relaxation. A barrier on the curves is the least classical energy at which the two states meet, with the carrier at its band's edge. Tunnelling or a crossing off the line can make a real activation energy far lower, and a repulsive centre's field adds to it. Marcus's is (released − λ)²/4λ, for the mean relaxation energy λ, where the two are within twofold. A capture is inverted if it releases more than the final charge's relaxation energy. Light's energies are vertical ones, between the level and that band's edge. They're given where they lie in the gap and both charges keep the carrier on the defect, and don't show that it glows. A width is at half height, for a Gaussian. It takes one vibration along the line for all those in the cell, and so is narrower than they would give wherever soft and stiff ones both take part. A cross-section is for direct capture by many phonons alone, into one final structure, and is the coefficient over √(3kT/m), with the density-of-states mass. It leaves out capture through excited or hydrogen-like states, other vibrations, Auger capture and light, so a real one can be far larger. The carrier is taken to be in its band, though many oxides trap holes by themselves. A host's atom between the sites, with an empty site beside it, has sometimes just swung aside by about 1 Å, with its bonds whole. A small v is a vacancy.", "notes_with_values_in_HSE06_unless_they_name_another_method": ["In this host HSE06 traps a hole with no defect, about 0.35 eV from its band's edge. So a defect binds one only by as much as its level is deeper than that.", "Some of these results are doubtful; see the notes after them."], "band_gap_eV": {"HSE06": 5.62, "DD-r²SCAN": 6.33, "HISS": 6.49, "r²SCAN": 4.47}, "level_above_valence_band_eV": {"HSE06": 1.18, "DD-r²SCAN": 1.62, "HISS": 1.82, "r²SCAN": 0.49}, "distance_between_the_minima_u½Å": {"HSE06": 4.26, "DD-r²SCAN": 4.35, "HISS": 4.48, "r²SCAN": 3.84}, "longest_move_of_an_atom_Å": {"HSE06": 0.25, "DD-r²SCAN": 0.26, "HISS": 0.28, "r²SCAN": 0.19}, "part_of_each_relaxation_energy_from_ions_beyond_the_cell_eV": 0.29, "states": [{"charge": 2, "net_spin_μB": 1, "structure_in_HSE06": "One N lies 0.55 Å from a 4-fold site of O, with 2 Hf at 2.09 to 2.64 Å, 2 Zr at 2.17 to 2.37 Å and 4 O at 2.49 to 2.70 Å. A 3-fold site of O is empty, 2.05 Å from the N.", "relaxation_is_a_rough_one_from_an_extended_curve_in": "r²SCAN", "relaxation_energy_eV": {"HSE06": 1.21, "DD-r²SCAN": 1.28, "HISS": 1.4, "r²SCAN": 1.0}, "phonon_energy_meV": {"HSE06": 20, "DD-r²SCAN": 21, "HISS": 21, "r²SCAN": 20}, "Huang_Rhys_factor": {"HSE06": 49.0, "DD-r²SCAN": 52.0, "HISS": 57.0, "r²SCAN": 38.0}}, {"charge": 1, "net_spin_μB": 0, "structure_in_HSE06": "One N lies 0.33 Å from a 4-fold site of O, with 2 Hf at 2.07 to 2.27 Å, 2 Zr at 2.13 to 2.23 Å and 3 O at 2.60 to 2.67 Å. A 3-fold site of O is empty, 2.22 Å from the N.", "relaxation_energy_eV": {"HSE06": 1.46, "DD-r²SCAN": 1.51, "HISS": 1.62, "r²SCAN": 1.26}, "phonon_energy_meV": {"HSE06": 26, "DD-r²SCAN": 26, "HISS": 26, "r²SCAN": 25}, "Huang_Rhys_factor": {"HSE06": 49.0, "DD-r²SCAN": 51.0, "HISS": 54.0, "r²SCAN": 42.0}}], "electron_capture": {"reaction": "N_O–v_O(+2) + e⁻ → N_O–v_O(+1)", "centre": "attractive", "energy_released_eV": {"HSE06": 4.44, "DD-r²SCAN": 4.71, "HISS": 4.67, "r²SCAN": 3.98}, "Marcus's_barrier_eV": {"HSE06": 1.81, "DD-r²SCAN": 1.96, "HISS": 1.66, "r²SCAN": 1.8}, "emitted_light_eV": {"HSE06": 2.98, "DD-r²SCAN": 3.2, "HISS": 3.05, "r²SCAN": 2.72}, "its_width_at_0_K_eV": {"HSE06": 0.52, "DD-r²SCAN": 0.53, "HISS": 0.54, "r²SCAN": 0.51}, "absorbed_light_that_frees_the_carrier_eV": {"DD-r²SCAN": 5.99, "HISS": 6.08}, "doubts_on_the_cross_section": "In HSE06 the capture releases over three times its relaxation energy, where one vibration gives far too little, and other routes usually take over. An attractive centre often captures much faster through its hydrogen-like states.", "direct_multiphonon_cross_section_at_300_K_cm²": {"HSE06": "under 1e-24", "DD-r²SCAN": "under 1e-24", "HISS": "under 1e-24", "r²SCAN": "under 1e-24"}, "in_HSE06": {"coupling_eV_per_u½Å": 0.015, "coupling_taken_at": "N_O–v_O(+1)", "Sommerfeld_factor_at_300_K": 18.0}}, "hole_capture": {"reaction": "N_O–v_O(+1) + h⁺ → N_O–v_O(+2)", "centre": "repulsive", "energy_released_eV": {"HSE06": 1.18, "DD-r²SCAN": 1.62, "HISS": 1.82, "r²SCAN": 0.49}, "barrier_rests_on_an_extended_curve_in": "r²SCAN", "barrier_on_the_curves_eV": {"HSE06": 0.0, "DD-r²SCAN": 0.03, "HISS": 0.04, "r²SCAN": 0.08}, "Marcus's_barrier_eV": {"HSE06": 0.0, "DD-r²SCAN": 0.01, "HISS": 0.02, "r²SCAN": 0.09}, "emitted_light_eV": {"DD-r²SCAN": 0.34, "HISS": 0.42}, "absorbed_light_that_frees_the_carrier_eV": {"HSE06": 2.64, "DD-r²SCAN": 3.13, "HISS": 3.44, "r²SCAN": 1.75}, "direct_multiphonon_cross_section_at_300_K_cm²": {"HSE06": 2e-17, "DD-r²SCAN": 8.9e-18, "HISS": 6.7e-18, "r²SCAN": 9e-19}, "its_range_among_the_hybrids_in_decades": 0.5, "in_HSE06": {"coupling_eV_per_u½Å": 0.0044, "coupling_taken_at": "N_O–v_O(+2)", "Sommerfeld_factor_at_300_K": 0.016, "coefficient_at_300_K_cm³_per_s": 1.5e-10, "cross_section_cm²": {"150 K": 7.1e-18, "450 K": 2.8e-17}, "its_activation_energy_near_300_K_eV": 0.03}}, "agreement_between_methods": {"the_level_lies": {"in the gap's lower half": "HSE06, DD-r²SCAN, HISS and r²SCAN"}, "the_lower_barrier_on_the_curves_is": {"the hole's": "HSE06, DD-r²SCAN, HISS and r²SCAN"}, "the_electron's_capture_is": {"inverted": "HSE06, DD-r²SCAN, HISS and r²SCAN"}, "the_hole's_capture_is": {"not inverted": "HSE06 and r²SCAN", "inverted": "DD-r²SCAN and HISS"}, "range_of_λ_among_the_hybrids_as_percent_of_its_mean": 13}, "atoms_in_HSE06": {"orbital_that_takes_the_carrier": "By Löwdin's projections at x = 0.5 and one k-point, which can make like atoms differ, it has 57% on N1 (mostly p) and 9% on O2 (mostly p), and 2% on the half of the atoms that is furthest from the defect.", "bonds_and_near_distances_that_change_most_Å_from_+2_to_+1": ["Hf3–N1 2.639 → 2.267", "Hf1–O9 2.775 → 3.047", "Zr1–Hf1 3.938 → 3.744", "Zr1–O1 3.009 → 3.159", "Zr2–N1 2.368 → 2.230", "Hf3–O10 2.066 → 2.197", "Zr3–O2 2.358 → 2.231", "Zr1–Hf2 4.089 → 4.150"], "shortest_distances_between_a_vacancy's_neighbours_Å": ["Zr–Hf 3.94 → 3.74 (3.43 in the perfect crystal)", "Zr–Hf 4.09 → 4.15 (3.72 in the perfect crystal)", "Hf–Hf 4.17 → 4.17 (3.77 in the perfect crystal)"], "columns": "atom | place at x = 0, in Å from the defect's middle | move to x = 1, in Å | moments at x = 0 and 1, in μB | Bader charges likewise", "nearest_atoms": ["N1 | -0.37 -0.92 -0.27 | 0.10 -0.23 0.00 | 0.67 0.00 | -1.34 -1.79", "Hf1 | -1.66 -0.07 1.14 | 0.12 -0.12 -0.09 | 0.02 0.00 | 2.70 2.68", "Zr1 | 1.05 -0.16 -1.72 | -0.07 -0.06 0.00 | 0.02 0.00 | 2.68 2.66", "Hf2 | 1.36 2.80 1.09 | 0.00 0.00 0.02 | 0.00 0.00 | 2.74 2.73", "Zr2 | -1.69 -2.45 -1.49 | 0.05 0.05 0.01 | 0.03 0.00 | 2.72 2.71", "O1 | 2.71 1.48 0.18 | 0.04 0.04 0.05 | 0.00 0.00 | -1.40 -1.40", "O3 | -0.72 1.01 2.61 | 0.01 -0.01 -0.06 | 0.00 0.00 | -1.38 -1.39", "Hf3 | 1.31 -2.48 1.03 | -0.10 0.12 -0.09 | 0.03 0.00 | 2.77 2.75", "O4 | -0.08 -1.49 -2.84 | -0.02 -0.01 -0.06 | 0.01 0.00 | -1.37 -1.37", "O5 | 2.27 -1.14 -0.31 | 0.09 0.06 -0.03 | 0.03 0.00 | -1.38 -1.39", "O6 | -0.24 3.45 -0.24 | 0.00 0.00 0.01 | 0.00 0.00 | -1.41 -1.41", "O7 | -2.23 1.59 0.18 | 0.04 -0.05 0.01 | 0.00 0.00 | -1.38 -1.39", "O8 | -3.06 -1.12 -0.23 | 0.03 -0.02 -0.01 | 0.01 0.00 | -1.38 -1.38", "Zr3 | -1.72 -2.52 3.56 | 0.01 0.02 0.01 | 0.00 0.00 | 2.75 2.75", "O9 | -3.38 1.48 2.67 | -0.04 0.05 0.06 | 0.00 0.00 | -1.39 -1.38", "O10 | 1.80 -3.47 2.78 | -0.03 0.02 -0.01 | 0.00 0.00 | -1.36 -1.36"]}, "curves_in_HSE06": {"columns": "x | Q in u½Å | the cell's energy in eV above its own minimum, of N_O–v_O(+2) | of N_O–v_O(+1). Brackets mark a point that the curve leaves out, as one charge's electrons are changing their state there or before it, and a dash one that wasn't obtained.", "points": ["-1.25 | -5.32 | 1.410 | 4.976", "-0.82 | -3.50 | 0.602 | 3.429", "0.00 | 0.00 | 0.000 | 1.169", "0.25 | 1.07 | 0.057 | 0.688", "0.50 | 2.13 | 0.228 | 0.321", "0.75 | 3.20 | 0.517 | 0.085", "1.00 | 4.26 | 0.922 | 0.000", "1.33 | 5.66 | (1.531) | 0.165", "1.62 | 6.89 | – | 0.629", "1.89 | 8.07 | – | 1.433", "2.16 | 9.22 | – | 2.638"]}, "host_crystal": {"primitive_cell_Å": ["0.0000 5.0511 0.0000", "-0.0077 0.0000 5.0781", "5.2654 0.0000 -0.0080"], "supercell_matrix": [[-2, 1, -1], [1, -2, -1], [-1, -2, 1]], "nearest_image_Å": 12.5, "means_over_directions_in_r²SCAN": {"optical_permittivity": 4.88, "static_permittivity": 23.6, "mean_longitudinal_optical_phonon_meV": 83}, "masses_of_one_band_and_valley_in_HSE06": {"electron": {"density_of_states": 1.8, "harmonic_mean": 1.8}, "hole": {"density_of_states": 2.5, "harmonic_mean": 1.7}}}, "notes_on_the_results": {"notes_with_values_in_HSE06_unless_they_name_another_method": ["This N_O–v_O(+2) lies 0.24 eV above the lowest that was found at that charge, which lies on site 3 of O's 4 kinds (2 Hf and 2 Zr at a mean 2.19 Å in the crystal) and site 4 of O's 4 kinds (2 Hf and 2 Zr at a mean 2.19 Å in the crystal). The level between the two charges' lowest states, which needs a change of site, is at 1.43 eV from the valence band's edge.", "N_O–v_O(+2) is never the lowest charge (a negative U), by at least 0.46 eV: +3 and +1 are equal at 1.88 eV from the valence band's edge, though their lowest states and its own aren't all on one kind of site."]}, "run_times": ["HSE06 relaxation and search for lower electronic states in our DFT code, 4 runs (143 atoms): 28 to 40 s each on one H100.", "HSE06 in our DFT code: both charges' relaxations, the points of both curves, and the searches for lower electronic states (143 atoms): 202 s on one H100.", "HSE06 relaxation of the perfect supercell, and band edges in the primitive cell, in our DFT code (144 atoms): 24 s on one H200.", "HSE06 electron–phonon couplings with the band edges in our DFT code (143 atoms): 183 s on one H100.", "DD-r²SCAN in our DFT code: both charges' relaxations, the points of both curves, and the searches for lower electronic states (143 atoms): 259 s on one H100.", "DD-r²SCAN relaxation of the perfect supercell, and band edges in the primitive cell, in our DFT code (144 atoms): 24 s on one H200.", "HISS in our DFT code: both charges' relaxations, the points of both curves, and the searches for lower electronic states (143 atoms): 360 s on one H100.", "HISS relaxation of the perfect supercell, and band edges in the primitive cell, in our DFT code (144 atoms): 34 s on one H200.", "r²SCAN in our DFT code: both charges' relaxations, the points of both curves, and the searches for lower electronic states (143 atoms): 1,047 s on 32 vCPUs (AMD EPYC 9755).", "r²SCAN relaxation of the perfect supercell, and band edges in the primitive cell, in our DFT code (144 atoms): 17 s on 32 vCPUs (AMD EPYC)."]}